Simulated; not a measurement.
{"formula": "Pd2Zn2In", "space_group": "P4/mbm", "property": "orbital make-up of the electronic states", "method": {"name": "r²SCAN, with Löwdin's projections of the states", "program": "our DFT code", "known_error": "In our tests on 61 crystals, our DFT code and VASP agreed within 0.05 eV on a centre and 1 point on a share nine times in ten, but another choice of orbitals often changes a share by 10 to 60% of itself, and typically moves a centre by 0.1 eV, or by 0.3 for an early metal's d and 0.7 for a metal's p."}, "notes": ["Our DFT code projects the states on free atoms' orbitals, made orthogonal by Löwdin's method, and our own script averages over energy, so counts and shares are approximate.", "A shell's centre is the mean energy of the middle 80% of its filled states, over all its element's atoms, and its marks are the means around their 10% and 90% points. Its count includes its share of the bonds, so a formally empty shell has one too.", "In our tests against measurement (in arXiv:1505.05245 and arXiv:2007.11150), r²SCAN put the d states of Zn and Cd 1.6 to 3.2 eV too high.", "Energies are from the Fermi level, and states are counted down to −12 eV, or −17 for Zn 3d, In 5s and In 5p. A shell may have gaps between its marks, so its centre is a mean and needn't be a level. Weight in a distant band can pull a mark far out, and the centre too.", "Densities of states are of both spins, and are converged to about 5%, except beside narrow peaks and in dips. Those at the Fermi level are averaged over about 0.1 eV, so beside a steep edge they take in its tail.", "These states are calculated without spin–orbit coupling, which would split In 5p."], "caution": "Some of these results are doubtful; see the notes after them.", "structure": {"cell": {"a": 7.18, "c": 3.124}, "sites": [["Pd", "4g", 0.1497, 0.6497, 0], ["Zn", "4h", 0.3558, 0.8558, 0.5], ["In", "2a", 0, 0, 0]], "relaxed_in": "r²SCAN", "starting_structure": "a calculated one from the Alexandria database"}, "values": {"filled_shells": {"Pd 4d": {"electrons_per_atom": 9.5, "centre_eV": -3.2, "lower_mark_eV": -5.1, "upper_mark_eV": -1.9}, "Zn 3d": {"electrons_per_atom": 10.0, "centre_eV": -7.31, "lower_mark_eV": -7.6, "upper_mark_eV": -6.7}, "In 5s": {"electrons_per_atom": 1.3, "centre_eV": -5.61, "lower_mark_eV": -8.7, "upper_mark_eV": -1.1}, "In 5p": {"electrons_per_atom": 2.4, "centre_eV": -3.63, "lower_mark_eV": -7.4, "upper_mark_eV": -0.5}}, "states_at_the_fermi_level_per_eV_per_atom": 0.33, "mean_states_per_eV_per_atom_in_ranges_from_the_fermi_level": {"−1.5 to 0 eV": 0.38, "−0.3 to 0 eV": 0.4, "0 to 0.3 eV": 0.29, "0 to 1.5 eV": 0.22}, "shares_at_the_fermi_level_percent": {"In 5p": 29, "Pd 4d": 24, "In 5s": 5, "Zn 3d": 1, "the rest": 40}, "states_at_the_fermi_level_per_eV_per_atom_of_its_element": {"Pd 4d": 0.2, "Zn 3d": 0.007, "In 5s": 0.089, "In 5p": 0.48}}, "ground_state": {"method": "r²SCAN", "program": "our DFT code", "energy_above_hull_meV_per_atom": 95, "magnetic_order": "none"}, "notes_on_the_results": {"notes": ["Within 1.5 eV of the Fermi level the density of states, per eV and atom and averaged over about 0.1 eV, is highest (0.44) at −0.30 eV. Within 1.5 eV of the Fermi level it is lowest (0.17) at +0.95 eV.", "The rest of the states lies in shells that aren't named, such as most elements' outer s, or in no orbital, as between the atoms. At the Fermi level it is so large that the named shells are a poor description. Most metals' empty p shells aren't projected on, so their neighbours' counts and shares take in part of that weight."]}, "run_times": {"this_property": ["Our DFT code, r²SCAN single point with density of states (10 atoms, 275 k-points, 1,701-point k-mesh for the density of states): 17 s on 16 vCPUs (AMD EPYC)."]}}